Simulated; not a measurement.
{"formula": "La3CoSi2", "space_group": "Pnma", "property": "a calculation that gave no result", "of": {"calculation": "a calculation of field gradients", "settings": {"element": "Co", "spin_orbit": false}}, "method": {"name": "a calculation of field gradients, for the crystal as relaxed in r²SCAN", "program": "dft"}, "notes": ["The remaining notes are on the crystal's structure and ground state.", "r²SCAN puts the magnetic metals Cr, Fe and Co too low in energy beside many of their compounds, so one that has been made can seem unstable, most of all where that element is among its competing phases.", "r²SCAN can give a metal moments that are too large, or that the real one lacks, and can choose the wrong order."], "caution": "The crystal's structure or ground state is in some doubt; see the notes after the results.", "structure": {"cell": {"a": 12.116, "b": 4.306, "c": 11.714}, "sites": [["La", "4c", 0.0592, 0.25, 0.1255], ["La", "4c", 0.2176, 0.25, 0.799], ["La", "4c", 0.3827, 0.25, 0.0578], ["Co", "4c", 0.1298, 0.25, 0.3613], ["Si", "4c", 0.2965, 0.25, 0.4881], ["Si", "4c", 0.4673, 0.25, 0.817]], "relaxed_in": "r²SCAN", "starting_structure": "a calculated one from the Alexandria database"}, "ground_state": {"method": "r²SCAN", "program": "dft", "energy_above_hull_meV_per_atom": 29, "magnetic_order": "antiferromagnetic", "kind_of_order_is_decided_in_this_method": false}, "notes_on_the_results": {"notes": ["The electrons settled in another state when they were calculated again.", "The remaining notes are on the crystal's structure and ground state.", "The magnetic order is undecided, since the lowest states are too close to rank with confidence."]}, "run_times": {"this_calculation": ["r²SCAN single point with electric field gradients, 2 runs (48 atoms, 96 k-points, spin-polarised): 38 to 47 min each on 16 vCPUs (AMD EPYC).", "r²SCAN single point with electric field gradients (48 atoms, 96 k-points, spin-polarised): 12 min on 32 vCPUs (AMD EPYC).", "Together these used 29 vCPU-hours."]}}